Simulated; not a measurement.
{"material": "amorphous In₆₇Al₃₃ oxide", "family": "amorphous oxide semiconductors", "design": {"base": "In", "second": "Al", "second_percent": 33, "third": null, "third_percent": 0, "fourth": null, "fourth_percent": 0}, "nominal_atomic_percent": {"Al": 13.2, "In": 26.8, "O": 60.0}, "method": "One cell of this glass, which learned potentials quenched from the melt and DFT then relaxed. One cell's values scatter about the glass's. Springs kept the hot anions from pairing. So fast a quench leaves more disorder than a real glass has, and the composition may really crystallise or unmix. VASP then calculated the cells in r²SCAN+rVV10 at one k-point, without spin. A cell counts as relaxed if no force is over 0.15 eV/Å. A learned potential proposes how the ions follow a strain or a field, and directions in which it slides are pinned. That can leave one cell's modulus a fifth too high. The moduli are Voigt's averages, an upper bound. Neighbours are counted within 1.32 times the cation's usual distance to its three nearest anions, and their means are over the cations. The mean bond length averages each kind of bond's median. The formation energy is from the elements' crystals and molecules, whose runs had their own cutoff and k-meshes, with no correction. The electrons' responses are plain r²SCAN's. The spectrum is of independent electrons on a finer mesh, with the empty bands raised by HSE06's shift. Tauc's line is fitted where α is 30,000 to 200,000 per cm, and no gap is given where it ends well below the cells' lowest transitions. The index is at 633 nm, from ε∞ in a finite field, with that spectrum's dispersion.", "check_against_measurements": {"summary": "Against measurements on dense films and bulk glasses of oxides and oxynitrides, this method's mean error, and its root-mean-square error in a change, were: density 1% low and 5% (45 cases); Young's modulus 18% low and 21% (29 cases); index 1% high and 3% (34 cases); dielectric constant κ 3% low and 37% (76 cases); Tauc gap 13% low and 23% (31 cases, and 1 with no value). Over amorphous materials of all sorts, they were 1% high and 2% for 50 bond lengths, and 1% high and 13% for 53 coordination numbers. No formation energy or thermal conductivity was compared.", "properties": {"density": {"bar": "met", "least_change_taken_as_resolved": "12%"}, "Young's modulus": {"bar": "missed, with an error in a change of 21% (23% among films), against a bar of 11% and 64% for predicting no change", "least_change_taken_as_resolved": "26%"}, "refractive index": {"bar": "missed, with an error in a change of 4.1% among films, against a bar of 3.5% and 19% for predicting no change", "least_change_taken_as_resolved": "7%"}, "dielectric constant κ": {"bar": "missed, with an error in a change of 37% (45% among films), against a bar of 15% and 90% for predicting no change", "least_change_taken_as_resolved": "57%"}, "mean bond length": {"bar": "missed, with an error in a change of 2.7% among films, against a bar of 2% and 22% for predicting no change", "least_change_taken_as_resolved": "4%"}, "mean coordination number": {"bar": "missed, with an error in a change of 13% (15% among films), against a bar of 10% and 69% for predicting no change", "least_change_taken_as_resolved": "17%"}}}, "atoms_in_the_cell": {"Al": 14, "In": 26, "O": 60}, "density_g_per_cm3": 5.819, "youngs_modulus_gpa": 118.484, "mean_coordination": 5.325, "mean_bond_length_angstrom": 2.06, "formation_energy_ev_per_atom": -2.269, "static_dielectric_constant": 14.295, "refractive_index": 1.976, "bulk_modulus_gpa": 97.665, "shear_modulus_gpa": 45.648, "electronic_dielectric_constant": 3.742, "hse06_gap_between_levels_at_gamma_ev": 2.699, "failures": [], "structure_from_the_learned_potential": {"cubic_cell_side_angstrom": 10.737, "positions_angstrom": {"Al": [[6.604, 3.637, 7.736], [7.157, 1.956, 9.924], [3.891, 2.787, 0.727], [8.904, 9.619, 5.908], [2.042, 3.182, 3.274], [6.728, 4.385, 1.173], [6.181, 0.296, 7.045], [0.32, 1.384, 5.14], [3.053, 0.077, 6.415], [1.238, 5.728, 4.125], [6.47, 9.256, 2.037], [8.554, 9.241, 8.622], [4.373, 1.417, 4.165], [6.428, 1.586, 2.078]], "In": [[3.078, 8.178, 0.39], [7.984, 7.19, 0.268], [1.642, 4.915, 0.627], [3.468, 7.62, 7.351], [1.55, 4.156, 7.478], [6.672, 4.296, 4.415], [2.205, 0.39, 1.326], [8.868, 0.43, 0.855], [4.534, 5.667, 9.638], [7.67, 1.189, 4.497], [0.076, 7.545, 6.058], [5.659, 9.503, 9.672], [4.918, 6.593, 2.455], [5.621, 8.601, 4.958], [0.853, 9.917, 8.695], [0.062, 8.604, 1.106], [3.786, 1.675, 8.749], [9.571, 3.557, 2.81], [2.496, 9.258, 3.995], [9.453, 4.422, 6.01], [9.109, 1.605, 7.552], [3.89, 4.36, 5.758], [8.641, 6.843, 3.639], [9.449, 3.975, 9.914], [0.097, 6.699, 9.046], [7.23, 6.709, 7.486]], "O": [[7.93, 9.257, 1.021], [3.282, 5.599, 7.702], [1.497, 7.397, 4.557], [1.857, 4.733, 5.423], [1.918, 8.95, 2.05], [7.555, 3.538, 10.671], [3.371, 2.823, 4.322], [4.924, 5.351, 4.069], [1.881, 4.888, 2.753], [10.648, 5.743, 7.088], [5.944, 2.231, 3.758], [6.252, 5.2, 8.552], [5.91, 2.384, 8.777], [3.84, 1.193, 0.003], [10.216, 5.395, 4.127], [6.685, 0.855, 0.436], [2.406, 2.575, 1.655], [9.537, 8.474, 4.707], [7.303, 10.564, 8.554], [7.248, 1.64, 6.577], [3.579, 6.218, 0.896], [8.512, 3.183, 4.646], [0.024, 10.716, 1.37], [2.01, 9.806, 10.379], [4.778, 10.564, 8.089], [5.476, 3.117, 1.442], [6.44, 10.708, 2.99], [5.502, 7.495, 6.651], [5.15, 8.945, 0.88], [2.167, 0.507, 7.876], [10.469, 3.96, 1.018], [1.169, 6.985, 0.058], [4.192, 7.805, 9.312], [10.735, 2.569, 6.54], [7.702, 4.806, 2.592], [9.519, 0.431, 5.106], [7.224, 8.095, 9.246], [3.464, 0.344, 3.078], [5.809, 3.876, 6.231], [8.44, 3.682, 7.839], [9.756, 10.341, 7.532], [9.492, 7.113, 1.742], [9.941, 8.884, 9.746], [0.496, 2.458, 3.742], [8.958, 6.018, 9.569], [1.656, 0.225, 5.248], [3.43, 3.972, 10.265], [0.712, 4.535, 9.342], [4.278, 8.289, 3.47], [8.247, 1.84, 2.331], [3.165, 2.902, 7.247], [6.78, 7.829, 3.155], [7.089, 9.931, 5.78], [8.801, 8.165, 7.167], [6.214, 6.002, 0.704], [7.877, 5.87, 5.535], [3.389, 9.123, 5.967], [4.652, 0.684, 5.759], [1.251, 8.049, 7.757], [8.974, 1.673, 9.705]]}}, "structure_relaxed_by_dft": {"cubic_cell_side_angstrom": 10.725, "positions_angstrom": {"Al": [[6.589, 3.651, 7.731], [7.172, 1.789, 9.808], [3.898, 2.757, 0.708], [8.882, 9.609, 5.927], [2.034, 3.16, 3.235], [6.73, 4.329, 1.118], [6.148, 0.346, 7.043], [0.33, 1.391, 5.121], [3.039, 0.086, 6.413], [1.239, 5.731, 4.109], [6.518, 9.237, 2.051], [8.527, 9.284, 8.647], [4.361, 1.43, 4.169], [6.416, 1.563, 2.066]], "In": [[3.042, 8.143, 0.382], [7.946, 7.183, 0.268], [1.63, 4.9, 0.607], [3.476, 7.632, 7.365], [1.555, 4.198, 7.48], [6.672, 4.283, 4.392], [2.219, 0.367, 1.32], [8.895, 0.452, 0.867], [4.522, 5.654, 9.627], [7.667, 1.182, 4.487], [0.096, 7.561, 6.053], [5.608, 9.542, 9.719], [4.918, 6.579, 2.423], [5.625, 8.579, 4.962], [0.84, 9.932, 8.7], [0.027, 8.584, 1.144], [3.767, 1.705, 8.732], [9.555, 3.559, 2.801], [2.507, 9.243, 3.988], [9.443, 4.434, 5.998], [9.136, 1.628, 7.51], [3.891, 4.366, 5.732], [8.631, 6.826, 3.647], [9.41, 3.955, 9.896], [0.063, 6.716, 9.036], [7.231, 6.713, 7.501]], "O": [[7.99, 9.245, 1.06], [3.262, 5.622, 7.742], [1.462, 7.415, 4.509], [1.873, 4.8, 5.441], [1.916, 8.927, 2.042], [7.517, 3.433, 10.599], [3.341, 2.823, 4.31], [4.916, 5.312, 4.022], [1.866, 4.867, 2.74], [10.618, 5.765, 7.083], [5.931, 2.217, 3.748], [6.238, 5.203, 8.542], [5.903, 2.348, 8.717], [3.874, 1.155, 10.718], [10.208, 5.383, 4.119], [6.682, 0.806, 0.44], [2.405, 2.547, 1.626], [9.503, 8.468, 4.716], [7.298, 10.675, 8.64], [7.266, 1.636, 6.551], [3.549, 6.173, 0.88], [8.511, 3.177, 4.638], [0.05, 10.702, 1.396], [2.049, 9.816, 10.343], [4.771, 10.552, 8.09], [5.468, 3.086, 1.439], [6.468, 10.68, 3.013], [5.495, 7.46, 6.646], [5.176, 8.884, 0.931], [2.152, 0.53, 7.867], [10.443, 3.956, 1.007], [1.138, 6.985, 0.067], [4.195, 7.819, 9.325], [0.025, 2.589, 6.507], [7.692, 4.776, 2.545], [9.518, 0.43, 5.119], [7.188, 8.158, 9.257], [3.497, 0.332, 3.067], [5.807, 3.875, 6.213], [8.426, 3.684, 7.819], [9.724, 10.338, 7.536], [9.466, 7.068, 1.744], [9.925, 8.898, 9.757], [0.492, 2.447, 3.713], [8.907, 6.017, 9.545], [1.663, 0.231, 5.228], [3.434, 3.921, 10.217], [0.689, 4.543, 9.335], [4.253, 8.21, 3.513], [8.233, 1.84, 2.325], [3.159, 2.932, 7.225], [6.781, 7.812, 3.162], [7.064, 9.918, 5.828], [8.775, 8.177, 7.195], [6.196, 5.954, 0.674], [7.86, 5.871, 5.519], [3.386, 9.123, 5.971], [4.637, 0.711, 5.772], [1.247, 8.066, 7.756], [9.042, 1.651, 9.685]]}}, "run_times": ["melt and quench on the learned potential PET-MAD-S 1.6 (with VASP's single points, to correct its pressure), 6 runs (100 atoms): 2,156 to 4,961 s each on 16 vCPUs (AMD EPYC, Intel Xeon).", "r²SCAN+rVV10 relaxation in VASP, 6 runs (100 atoms): 481 to 3,356 s each on 16 vCPUs (AMD EPYC).", "r²SCAN response to a field in VASP, 4 runs (100 atoms): 1,282 to 1,929 s each on 16 vCPUs (AMD EPYC).", "r²SCAN+rVV10 force constants in VASP, 4 runs (100 atoms): 610 to 1,053 s each on 16 vCPUs (AMD EPYC).", "r²SCAN+rVV10 elastic constants in VASP, 6 runs (100 atoms): 1,177 to 1,981 s each on 16 vCPUs (AMD EPYC, Intel Xeon).", "HSE06 levels in VASP, 4 runs (100 atoms): 142 to 328 s each on 16 vCPUs (AMD EPYC, Intel Xeon).", "r²SCAN optical spectrum in VASP, 4 runs (100 atoms): 1,002 to 1,606 s each on 16 vCPUs (AMD EPYC, Intel Xeon)."]}